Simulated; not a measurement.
{"material": "amorphous Ta₀.₆Si₀.₄O₂.₃ on Ge", "family": "amorphous insulators on silicon, germanium and other cubic channels", "design": {"channel": "Ge", "host": "Ta", "guest": "Si", "share": 0.4, "nitrogen": 0}, "what": "one periodic stack of amorphous Ta₀.₆Si₀.₄O₂.₃ and Ge(001), with two interfaces", "formula": "Ta24Ge88O108Si16", "method": "A stack is periodic, with two abrupt interfaces on Ge(001), and has no native oxide, interlayer, hydrogen or fixed charge. The insulator has just enough extra anions to take the electrons of the faces' cut bonds. The insulator was melted and quenched between the faces by the learned potential PET-MAD, with every mass set to 25 u, under restraints that keep the channel whole, its back bonds free of anions, the anions apart and the film unpolarised. Then r²SCAN relaxed it for up to about eight steps at one k-point, with the channel's inner planes held, and lined up the two sides by the potentials at their atoms. The insulator's edges are medians over 6 cells of the glass alone, which PET-MAD quenched and r²SCAN relaxed. They are from PBE0 with 1/ε∞ of exact exchange, in one snapshot of PET-MAD's zero-point and 300 K vibrations. The channel's edges are HSE06's at r²SCAN's lattice, with the valence edge raised as spin–orbit coupling raises r²SCAN's. The code is our DFT code, but for the channel's lattice and spin–orbit shift and the glass's ε∞, which are VASP's.", "check_against_measurements": {"summary": "This method failed its check, against internal photoemission from one group on 12 channels and photoemission from seven groups on silicon. Between channels, a change in the insulator's conduction edge over the channel's valence edge was 0.68 eV off (root mean square), where 0.5 was allowed and predicting no change gives 0.70. A change of insulator was 0.69 eV off for electrons, against 0.64, and 0.87 for holes, against 0.92. Without silica, both were about twice as far off as predicting no change. Against internal photoemission, the conduction edges of insulators other than silica lay 0.5 eV too low on silicon, on average, and 0.5 eV too high on germanium. Barriers for holes were 0.7 eV too high on average, and Al₂O₃'s and HfO₂'s on silicon 0.9 to 2.3 eV too high. Nine of the alloy channels weren't compared, SiGe among them. The channel's gap, which the barrier for electrons subtracts, is unchecked, as are the density, the permittivity and the bonds.", "properties": {}}, "caveats": ["The potential feels no long-range field, and it sets where the ions near the interface end up, and so the interface's dipole. Melting eight pairs again in r²SCAN moved their mean barriers by up to 0.7 eV, and the standard errors leave that out.", "A stack has a gap if r²SCAN gives it over 0.3 eV at its one k-point. The others are averaged in, and the mean is unsound if they are the majority.", "By our own rule, a cell is partly crystallised if its cations' strongest Bragg peak is over half a perfect crystal's. Glassy ones have 0.15 to 0.4 of it, and some lie between.", "The hybrid's gaps of these glasses can miss those of real films by about 2 eV either way. Silica's is 9.9 eV against a measured 8.9 (Afanas'ev and Stesmans, 2000)."], "this_stack": {"electron_barrier_ev": 2.6, "hole_barrier_ev": 3.16, "r2scan_gap_at_one_k_point_ev": 0.974}, "mean_of_all_stacks": {"electron_barrier_ev": 2.272, "hole_barrier_ev": 3.49, "percent_with_a_gap": 100.0}, "partly_crystallised": false, "strongest_bragg_peak_of_the_cations": 0.203, "mean_atom_of_the_channel_faces": {"bonds_to_insulator_anions": 2.0, "bonds_to_insulator_cations": 0.0, "bonds_along_the_face": 0.0, "share_with_under_four_bonds": 0.0}, "largest_force_left_ev_angstrom": 0.149, "quench_ps": 13.8, "structure_from_learned_potential": {"lattice_angstrom": [[11.361, 0.0, 0.0], [0.0, 11.361, 0.0], [0.0, 0.0, 34.323]], "sites_fractional": [["Ge", 0.019, 0.0145, 0.4083], ["Ge", 0.2277, 0.2283, 0.4147], ["Ge", 0.9797, 0.4672, 0.4099], ["Ge", 0.2718, 0.7612, 0.4129], ["Ge", 0.494, 0.9578, 0.42], ["Ge", 0.7701, 0.2571, 0.4156], ["Ge", 0.4927, 0.5163, 0.4175], ["Ge", 0.7185, 0.7126, 0.4182], ["Ge", 0.1247, 0.3639, 0.3696], ["Ge", 0.386, 0.119, 0.3797], ["Ge", 0.1245, 0.8638, 0.3728], ["Ge", 0.3749, 0.6234, 0.3699], ["Ge", 0.6135, 0.3686, 0.3791], ["Ge", 0.8741, 0.1248, 0.3699], ["Ge", 0.6274, 0.8613, 0.3735], ["Ge", 0.8703, 0.621, 0.3756], ["Ge", 0.9974, 0.2472, 0.3286], ["Ge", 0.253, 0.9993, 0.3342], ["Ge", 0.9949, 0.7446, 0.3325], ["Ge", 0.2473, 0.4977, 0.3312], ["Ge", 0.4984, 0.246, 0.3342], ["Ge", 0.7466, 0.9952, 0.3322], ["Ge", 0.4995, 0.7485, 0.33], ["Ge", 0.7432, 0.4942, 0.3343], ["Ge", 0.125, 0.125, 0.2896], ["Ge", 0.375, 0.375, 0.2896], ["Ge", 0.125, 0.625, 0.2896], ["Ge", 0.375, 0.875, 0.2896], ["Ge", 0.625, 0.125, 0.2896], ["Ge", 0.875, 0.375, 0.2896], ["Ge", 0.625, 0.625, 0.2896], ["Ge", 0.875, 0.875, 0.2896], ["Ge", 0.0, 0.0, 0.2482], ["Ge", 0.25, 0.25, 0.2482], ["Ge", 0.0, 0.5, 0.2482], ["Ge", 0.25, 0.75, 0.2482], ["Ge", 0.5, 0.0, 0.2482], ["Ge", 0.75, 0.25, 0.2482], ["Ge", 0.5, 0.5, 0.2482], ["Ge", 0.75, 0.75, 0.2482], ["Ge", 0.125, 0.375, 0.2069], ["Ge", 0.375, 0.125, 0.2069], ["Ge", 0.125, 0.875, 0.2069], ["Ge", 0.375, 0.625, 0.2069], ["Ge", 0.625, 0.375, 0.2069], ["Ge", 0.875, 0.125, 0.2069], ["Ge", 0.625, 0.875, 0.2069], ["Ge", 0.875, 0.625, 0.2069], ["Ge", 0.0, 0.25, 0.1655], ["Ge", 0.25, 0.0, 0.1655], ["Ge", 0.0, 0.75, 0.1655], ["Ge", 0.25, 0.5, 0.1655], ["Ge", 0.5, 0.25, 0.1655], ["Ge", 0.75, 0.0, 0.1655], ["Ge", 0.5, 0.75, 0.1655], ["Ge", 0.75, 0.5, 0.1655], ["Ge", 0.125, 0.125, 0.1241], ["Ge", 0.375, 0.375, 0.1241], ["Ge", 0.125, 0.625, 0.1241], ["Ge", 0.375, 0.875, 0.1241], ["Ge", 0.625, 0.125, 0.1241], ["Ge", 0.875, 0.375, 0.1241], ["Ge", 0.625, 0.625, 0.1241], ["Ge", 0.875, 0.875, 0.1241], ["Ge", 0.9973, 0.0068, 0.0834], ["Ge", 0.2511, 0.2495, 0.0828], ["Ge", 0.0008, 0.5023, 0.0864], ["Ge", 0.2487, 0.7539, 0.0811], ["Ge", 0.4951, 0.0091, 0.0823], ["Ge", 0.7444, 0.2515, 0.0806], ["Ge", 0.4911, 0.5114, 0.0818], ["Ge", 0.7453, 0.7577, 0.0831], ["Ge", 0.1279, 0.3837, 0.0467], ["Ge", 0.3772, 0.1374, 0.0385], ["Ge", 0.1314, 0.8972, 0.0427], ["Ge", 0.3706, 0.635, 0.0355], ["Ge", 0.6123, 0.3849, 0.0419], ["Ge", 0.8763, 0.1246, 0.0401], ["Ge", 0.618, 0.883, 0.0427], ["Ge", 0.8851, 0.6362, 0.048], ["Ge", 0.988, 0.2801, 0.0066], ["Ge", 0.2726, 0.995, 0.9971], ["Ge", 0.0262, 0.7464, 0.0076], ["Ge", 0.2417, 0.4957, 0.9985], ["Ge", 0.4611, 0.2978, 0.9975], ["Ge", 0.7483, 0.9972, 0.0006], ["Ge", 0.4842, 0.786, 0.9967], ["Ge", 0.7707, 0.4973, 0.0121], ["O", 0.0071, 0.2261, 0.4773], ["O", 0.9238, 0.4594, 0.9297], ["O", 0.0167, 0.7747, 0.8888], ["O", 0.0206, 0.7419, 0.7269], ["O", 0.6415, 0.325, 0.7909], ["O", 0.6137, 0.8542, 0.6297], ["O", 0.2339, 0.6915, 0.4566], ["Ta", 0.6721, 0.8667, 0.5023], ["O", 0.2655, 0.4778, 0.7267], ["O", 0.8681, 0.1462, 0.8286], ["Ta", 0.7351, 0.2572, 0.6249], ["O", 0.984, 0.7416, 0.9567], ["O", 0.4583, 0.1935, 0.8499], ["O", 0.867, 0.3189, 0.8744], ["Si", 0.8104, 0.3954, 0.909], ["Ta", 0.3164, 0.6038, 0.4959], ["Si", 0.7557, 0.086, 0.706], ["O", 0.5363, 0.3204, 0.7223], ["O", 0.6297, 0.1349, 0.8992], ["O", 0.7439, 0.3017, 0.938], ["O", 0.5754, 0.7519, 0.9571], ["O", 0.6489, 0.5153, 0.7465], ["O", 0.2025, 0.0578, 0.9565], ["O", 0.8033, 0.6286, 0.6156], ["Ta", 0.0071, 0.0998, 0.6613], ["Ta", 0.9056, 0.5261, 0.6482], ["O", 0.6836, 0.0877, 0.6011], ["O", 0.7801, 0.981, 0.5082], ["Ta", 0.6004, 0.8415, 0.6842], ["Si", 0.3186, 0.1759, 0.8463], ["O", 0.0655, 0.1339, 0.7716], ["O", 0.7421, 0.7639, 0.5516], ["O", 0.3611, 0.662, 0.7612], ["O", 0.2748, 0.118, 0.8869], ["O", 0.3141, 0.7677, 0.8541], ["O", 0.5164, 0.2563, 0.9519], ["O", 0.5116, 0.533, 0.9352], ["O", 0.2693, 0.3071, 0.8399], ["Si", 0.6431, 0.2006, 0.9402], ["Ta", 0.8989, 0.1104, 0.4885], ["O", 0.9862, 0.3808, 0.5308], ["O", 0.0621, 0.0587, 0.6095], ["Ta", 0.3297, 0.8219, 0.7476], ["O", 0.1583, 0.6191, 0.8781], ["O", 0.3971, 0.4995, 0.4571], ["O", 0.2443, 0.9746, 0.743], ["O", 0.5869, 0.9228, 0.5484], ["O", 0.1283, 0.9438, 0.8502], ["O", 0.7375, 0.5765, 0.9693], ["O", 0.7996, 0.6944, 0.7569], ["Si", 0.7624, 0.813, 0.8563], ["O", 0.9966, 0.9166, 0.7805], ["O", 0.139, 0.5073, 0.9558], ["O", 0.236, 0.5181, 0.8036], ["O", 0.4646, 0.0954, 0.6788], ["O", 0.1121, 0.2066, 0.6816], ["Ta", 0.1485, 0.7057, 0.9302], ["O", 0.8619, 0.3787, 0.4267], ["O", 0.0508, 0.285, 0.959], ["O", 0.4451, 0.673, 0.5119], ["O", 0.8683, 0.9368, 0.5904], ["O", 0.244, 0.7659, 0.7028], ["O", 0.5661, 0.2906, 0.6295], ["Ta", 0.9455, 0.7608, 0.7766], ["O", 0.813, 0.5312, 0.5463], ["O", 0.7127, 0.9479, 0.6983], ["O", 0.7511, 0.7668, 0.4651], ["O", 0.3213, 0.3124, 0.6742], ["O", 0.7678, 0.1819, 0.4616], ["O", 0.635, 0.8099, 0.8373], ["O", 0.5697, 0.9377, 0.4656], ["Ta", 0.6975, 0.9349, 0.5888], ["Si", 0.4154, 0.5961, 0.9073], ["Si", 0.3265, 0.5249, 0.7659], ["O", 0.1663, 0.7765, 0.6215], ["O", 0.7121, 0.0993, 0.7507], ["Si", 0.0556, 0.407, 0.9342], ["O", 0.9926, 0.9889, 0.9304], ["O", 0.2241, 0.4607, 0.5155], ["O", 0.4857, 0.9727, 0.869], ["Ta", 0.47, 0.8266, 0.8445], ["O", 0.3147, 0.6573, 0.9332], ["O", 0.2151, 0.6863, 0.5386], ["Ta", 0.8975, 0.8632, 0.9215], ["O", 0.3847, 0.8976, 0.9802], ["O", 0.7191, 0.4958, 0.896], ["O", 0.1425, 0.0994, 0.421], ["O", 0.2087, 0.8274, 0.7924], ["O", 0.6445, 0.092, 0.8249], ["O", 0.7614, 0.7325, 0.8976], ["O", 0.113, 0.3898, 0.8918], ["O", 0.8541, 0.7777, 0.8243], ["O", 0.1679, 0.6973, 0.9893], ["O", 0.3596, 0.496, 0.8788], ["O", 0.964, 0.6926, 0.5654], ["Ta", 0.4789, 0.2486, 0.6752], ["Si", 0.0124, 0.2664, 0.7748], ["O", 0.2241, 0.2928, 0.4609], ["O", 0.887, 0.1798, 0.6353], ["Ta", 0.1435, 0.0302, 0.9043], ["Si", 0.568, 0.4037, 0.7588], ["Ta", 0.22, 0.4568, 0.8544], ["O", 0.8359, 0.5487, 0.6994], ["O", 0.8741, 0.3854, 0.0039], ["Si", 0.9573, 0.2286, 0.8534], ["O", 0.0743, 0.9107, 0.553], ["O", 0.0427, 0.1511, 0.8811], ["Si", 0.9858, 0.0062, 0.5743], ["Si", 0.8854, 0.4152, 0.5623], ["O", 0.0633, 0.4499, 0.6702], ["O", 0.6733, 0.1061, 0.9741], ["O", 0.4452, 0.452, 0.7774], ["O", 0.9486, 0.1018, 0.5418], ["Ta", 0.0955, 0.7797, 0.6779], ["Ta", 0.1475, 0.7717, 0.8446], ["O", 0.9594, 0.4551, 0.6005], ["O", 0.6549, 0.6952, 0.6983], ["O", 0.1963, 0.8577, 0.9181], ["O", 0.2731, 0.091, 0.812], ["O", 0.6074, 0.6127, 0.4328], ["Ta", 0.7437, 0.1928, 0.7934], ["O", 0.09, 0.345, 0.7459], ["O", 0.7876, 0.3946, 0.648], ["O", 0.0523, 0.4879, 0.4557], ["O", 0.6937, 0.1786, 0.678], ["O", 0.3383, 0.3815, 0.9818], ["O", 0.8107, 0.9308, 0.8791], ["O", 0.5061, 0.6837, 0.883], ["O", 0.0314, 0.3057, 0.8207], ["Ta", 0.1712, 0.3647, 0.6975], ["O", 0.9548, 0.9911, 0.4553], ["Si", 0.8229, 0.6561, 0.5693], ["Ta", 0.1116, 0.7597, 0.5711], ["Ta", 0.1511, 0.0003, 0.7869], ["O", 0.0497, 0.9348, 0.6745], ["O", 0.0529, 0.6798, 0.8093], ["Ta", 0.6514, 0.6264, 0.9264], ["O", 0.369, 0.8713, 0.4302], ["Si", 0.7382, 0.6071, 0.7262], ["O", 0.4636, 0.8551, 0.7128], ["O", 0.8961, 0.0825, 0.7039], ["O", 0.9971, 0.6682, 0.6543], ["O", 0.8725, 0.2736, 0.7662], ["O", 0.8056, 0.893, 0.9674], ["O", 0.4406, 0.8605, 0.7931], ["Si", 0.5569, 0.0976, 0.861], ["O", 0.7919, 0.3119, 0.5739], ["Ta", 0.1042, 0.3755, 0.4912]]}, "structure_after_r2scan": {"lattice_angstrom": [[11.361, 0.0, 0.0], [0.0, 11.361, 0.0], [0.0, 0.0, 34.323]], "sites_fractional": [["Ge", 0.0194, 0.0211, 0.407], ["Ge", 0.2221, 0.2314, 0.4124], ["Ge", 0.9762, 0.4749, 0.4081], ["Ge", 0.2707, 0.7692, 0.4083], ["Ge", 0.48, 0.9766, 0.4115], ["Ge", 0.7715, 0.2654, 0.4144], ["Ge", 0.5022, 0.5217, 0.4155], ["Ge", 0.716, 0.7278, 0.4144], ["Ge", 0.1197, 0.369, 0.3693], ["Ge", 0.3776, 0.1317, 0.3752], ["Ge", 0.1196, 0.8692, 0.3712], ["Ge", 0.3768, 0.6259, 0.3695], ["Ge", 0.6138, 0.3694, 0.3783], ["Ge", 0.8746, 0.1312, 0.3698], ["Ge", 0.6209, 0.8709, 0.3711], ["Ge", 0.8715, 0.6312, 0.3751], ["Ge", 0.9984, 0.2486, 0.3277], ["Ge", 0.2512, 0.0011, 0.3325], ["Ge", 0.9958, 0.7466, 0.3307], ["Ge", 0.2483, 0.4985, 0.3307], ["Ge", 0.5005, 0.2502, 0.3318], ["Ge", 0.7492, 0.999, 0.3312], ["Ge", 0.4997, 0.7494, 0.3286], ["Ge", 0.7446, 0.4975, 0.3344], ["Ge", 0.125, 0.125, 0.2896], ["Ge", 0.375, 0.375, 0.2896], ["Ge", 0.125, 0.625, 0.2896], ["Ge", 0.375, 0.875, 0.2896], ["Ge", 0.625, 0.125, 0.2896], ["Ge", 0.875, 0.375, 0.2896], ["Ge", 0.625, 0.625, 0.2896], ["Ge", 0.875, 0.875, 0.2896], ["Ge", 0.0, 0.0, 0.2482], ["Ge", 0.25, 0.25, 0.2482], ["Ge", 0.0, 0.5, 0.2482], ["Ge", 0.25, 0.75, 0.2482], ["Ge", 0.5, 0.0, 0.2482], ["Ge", 0.75, 0.25, 0.2482], ["Ge", 0.5, 0.5, 0.2482], ["Ge", 0.75, 0.75, 0.2482], ["Ge", 0.125, 0.375, 0.2069], ["Ge", 0.375, 0.125, 0.2069], ["Ge", 0.125, 0.875, 0.2069], ["Ge", 0.375, 0.625, 0.2069], ["Ge", 0.625, 0.375, 0.2069], ["Ge", 0.875, 0.125, 0.2069], ["Ge", 0.625, 0.875, 0.2069], ["Ge", 0.875, 0.625, 0.2069], ["Ge", 0.0, 0.25, 0.1655], ["Ge", 0.25, 0.0, 0.1655], ["Ge", 0.0, 0.75, 0.1655], ["Ge", 0.25, 0.5, 0.1655], ["Ge", 0.5, 0.25, 0.1655], ["Ge", 0.75, 0.0, 0.1655], ["Ge", 0.5, 0.75, 0.1655], ["Ge", 0.75, 0.5, 0.1655], ["Ge", 0.125, 0.125, 0.1241], ["Ge", 0.375, 0.375, 0.1241], ["Ge", 0.125, 0.625, 0.1241], ["Ge", 0.375, 0.875, 0.1241], ["Ge", 0.625, 0.125, 0.1241], ["Ge", 0.875, 0.375, 0.1241], ["Ge", 0.625, 0.625, 0.1241], ["Ge", 0.875, 0.875, 0.1241], ["Ge", 0.0019, 0.0009, 0.0833], ["Ge", 0.2543, 0.2456, 0.0827], ["Ge", 0.0029, 0.4997, 0.0862], ["Ge", 0.2512, 0.748, 0.0811], ["Ge", 0.5, 0.0042, 0.0816], ["Ge", 0.7478, 0.2444, 0.0804], ["Ge", 0.4949, 0.5054, 0.0819], ["Ge", 0.7488, 0.7533, 0.0833], ["Ge", 0.128, 0.3772, 0.0464], ["Ge", 0.378, 0.1292, 0.0372], ["Ge", 0.1314, 0.8858, 0.0418], ["Ge", 0.3721, 0.6253, 0.0358], ["Ge", 0.613, 0.3746, 0.0416], ["Ge", 0.8787, 0.1134, 0.0392], ["Ge", 0.6219, 0.8738, 0.0414], ["Ge", 0.8846, 0.6295, 0.0465], ["Ge", 0.9886, 0.2708, 0.0073], ["Ge", 0.2753, 0.9804, 0.9973], ["Ge", 0.0277, 0.7347, 0.006], ["Ge", 0.2447, 0.4846, 0.9985], ["Ge", 0.4649, 0.2877, 0.9958], ["Ge", 0.7522, 0.9852, 0.9987], ["Ge", 0.4865, 0.7725, 0.997], ["Ge", 0.7729, 0.484, 0.0131], ["O", 0.0047, 0.2342, 0.471], ["O", 0.9293, 0.4443, 0.9291], ["O", 0.0245, 0.7474, 0.8877], ["O", 0.0332, 0.7281, 0.726], ["O", 0.6702, 0.3277, 0.7867], ["O", 0.6341, 0.8597, 0.628], ["O", 0.2389, 0.6998, 0.4537], ["Ta", 0.6399, 0.9015, 0.4923], ["O", 0.2906, 0.4443, 0.7223], ["O", 0.8902, 0.1393, 0.8274], ["Ta", 0.7614, 0.2277, 0.621], ["O", 0.983, 0.7269, 0.9552], ["O", 0.4704, 0.1663, 0.8478], ["O", 0.8815, 0.3071, 0.8732], ["Si", 0.8178, 0.3783, 0.9082], ["Ta", 0.341, 0.6365, 0.4911], ["Si", 0.7857, 0.0729, 0.7064], ["O", 0.5678, 0.3001, 0.7191], ["O", 0.6363, 0.1129, 0.9], ["O", 0.7536, 0.2806, 0.9359], ["O", 0.5747, 0.7289, 0.9575], ["O", 0.6539, 0.5149, 0.7377], ["O", 0.2012, 0.0377, 0.9562], ["O", 0.8484, 0.6075, 0.6208], ["Ta", 0.031, 0.0703, 0.6582], ["Ta", 0.9333, 0.4908, 0.6509], ["O", 0.707, 0.0738, 0.5944], ["O", 0.7627, 0.9978, 0.5039], ["Ta", 0.6042, 0.8689, 0.6823], ["Si", 0.3311, 0.1465, 0.8468], ["O", 0.0704, 0.1078, 0.7762], ["O", 0.7701, 0.7499, 0.5653], ["O", 0.3634, 0.6371, 0.7587], ["O", 0.2933, 0.0801, 0.8865], ["O", 0.3224, 0.7447, 0.8535], ["O", 0.5227, 0.2489, 0.95], ["O", 0.5111, 0.5084, 0.9339], ["O", 0.2792, 0.2775, 0.8435], ["Si", 0.6472, 0.1862, 0.9398], ["Ta", 0.9017, 0.1191, 0.4859], ["O", 0.0061, 0.3741, 0.5293], ["O", 0.0856, 0.0512, 0.6048], ["Ta", 0.3407, 0.7998, 0.7464], ["O", 0.1634, 0.5931, 0.8757], ["O", 0.4191, 0.5159, 0.4587], ["O", 0.2466, 0.9499, 0.7427], ["O", 0.596, 0.8956, 0.5454], ["O", 0.1384, 0.9186, 0.8502], ["O", 0.7381, 0.5547, 0.9688], ["O", 0.8056, 0.6935, 0.7514], ["Si", 0.7691, 0.7679, 0.8528], ["O", 0.9997, 0.8878, 0.7848], ["O", 0.1415, 0.4906, 0.9554], ["O", 0.2516, 0.4799, 0.8], ["O", 0.5273, 0.0343, 0.6787], ["O", 0.1489, 0.1603, 0.68], ["Ta", 0.1497, 0.684, 0.9286], ["O", 0.8533, 0.3942, 0.4241], ["O", 0.0522, 0.269, 0.9595], ["O", 0.4627, 0.7363, 0.4918], ["O", 0.8908, 0.9323, 0.587], ["O", 0.2602, 0.7475, 0.6992], ["O", 0.5856, 0.2592, 0.6301], ["Ta", 0.953, 0.7347, 0.7755], ["O", 0.8366, 0.5227, 0.5498], ["O", 0.7424, 0.9366, 0.7001], ["O", 0.7238, 0.7914, 0.4617], ["O", 0.3633, 0.2537, 0.6774], ["O", 0.7671, 0.1923, 0.46], ["O", 0.6425, 0.7669, 0.8327], ["O", 0.5469, 0.9927, 0.4588], ["Ta", 0.7186, 0.9125, 0.5836], ["Si", 0.4157, 0.5718, 0.9056], ["Si", 0.342, 0.4973, 0.7626], ["O", 0.1777, 0.7743, 0.6195], ["O", 0.7388, 0.0962, 0.7504], ["Si", 0.0603, 0.3893, 0.934], ["O", 0.9936, 0.9679, 0.9239], ["O", 0.2304, 0.4868, 0.5072], ["O", 0.5145, 0.9476, 0.8653], ["Ta", 0.4817, 0.8007, 0.8434], ["O", 0.3152, 0.6331, 0.9316], ["O", 0.2617, 0.6966, 0.5392], ["Ta", 0.8976, 0.8418, 0.9178], ["O", 0.3868, 0.8832, 0.9799], ["O", 0.7217, 0.4742, 0.8953], ["O", 0.1497, 0.0958, 0.4195], ["O", 0.2188, 0.8039, 0.792], ["O", 0.6669, 0.0917, 0.8244], ["O", 0.7613, 0.7067, 0.8973], ["O", 0.1181, 0.3684, 0.8919], ["O", 0.862, 0.7135, 0.8241], ["O", 0.1667, 0.6809, 0.9879], ["O", 0.3622, 0.4744, 0.8758], ["O", 0.9969, 0.6774, 0.5657], ["Ta", 0.5231, 0.2019, 0.6763], ["Si", 0.0351, 0.2458, 0.7755], ["O", 0.2309, 0.297, 0.4585], ["O", 0.9041, 0.1485, 0.632], ["Ta", 0.1522, 0.0072, 0.9034], ["Si", 0.591, 0.3965, 0.7535], ["Ta", 0.2228, 0.4289, 0.8518], ["O", 0.8425, 0.548, 0.6949], ["O", 0.8709, 0.3702, 0.0022], ["Si", 0.9776, 0.2192, 0.8536], ["O", 0.0934, 0.9039, 0.5484], ["O", 0.0629, 0.1372, 0.8798], ["Si", 0.0049, 0.0004, 0.5698], ["Si", 0.9087, 0.4035, 0.5625], ["O", 0.0858, 0.394, 0.6712], ["O", 0.6705, 0.0976, 0.9759], ["O", 0.4658, 0.4327, 0.7731], ["O", 0.964, 0.0942, 0.537], ["Ta", 0.1111, 0.7534, 0.6772], ["Ta", 0.1561, 0.7439, 0.8428], ["O", 0.9857, 0.432, 0.6009], ["O", 0.6612, 0.7117, 0.6935], ["O", 0.2, 0.8361, 0.919], ["O", 0.2838, 0.0662, 0.8114], ["O", 0.6303, 0.6041, 0.4257], ["Ta", 0.7666, 0.1916, 0.7926], ["O", 0.1281, 0.3024, 0.7458], ["O", 0.8177, 0.363, 0.6478], ["O", 0.0521, 0.4954, 0.4531], ["O", 0.7174, 0.1603, 0.6773], ["O", 0.3416, 0.372, 0.981], ["O", 0.8208, 0.8921, 0.8707], ["O", 0.5103, 0.6599, 0.8831], ["O", 0.0545, 0.2974, 0.8207], ["Ta", 0.2034, 0.3184, 0.6968], ["O", 0.9519, 0.9963, 0.4533], ["Si", 0.8567, 0.643, 0.5752], ["Ta", 0.1384, 0.7577, 0.5686], ["Ta", 0.1595, 0.974, 0.7885], ["O", 0.0473, 0.9061, 0.6685], ["O", 0.0685, 0.6517, 0.8061], ["Ta", 0.6501, 0.6025, 0.9264], ["O", 0.3621, 0.8844, 0.4244], ["Si", 0.7395, 0.6155, 0.7184], ["O", 0.4723, 0.8391, 0.7156], ["O", 0.9252, 0.0784, 0.7032], ["O", 0.0561, 0.6136, 0.6575], ["O", 0.8985, 0.2695, 0.7654], ["O", 0.8035, 0.888, 0.9618], ["O", 0.4468, 0.8364, 0.793], ["Si", 0.5756, 0.0783, 0.8594], ["O", 0.814, 0.2985, 0.572], ["Ta", 0.1174, 0.3886, 0.488]]}, "definitions": "The barrier for holes is the channel's valence edge less the insulator's, and that for electrons is the insulator's conduction edge less the channel's. By our own rule, the glass's valence edge passes over one filled level for every 20 anions, which in oxides usually puts it 0.2 to 0.7 eV under the highest, and with nitrogen can put it further. Its conduction edge passes over up to as many empty levels that are spread over fewer than ten atoms.", "run_times": ["r²SCAN and HSE06 on the channel's crystal in our DFT code (8 atoms): 44 s on 16 vCPUs (Intel Xeon).", "melt, quench and vibrations of the glass with PET-MAD, 6 runs (99 atoms): 1,942 to 2,043 s each on 4 vCPUs (AMD EPYC).", "r²SCAN relaxation of the glass in our DFT code, 6 runs (99 atoms): 217 to 488 s each on 16 vCPUs (AMD EPYC, Intel Xeon).", "levels of the glass in our DFT code, once with HSE06 and twice with dielectric-dependent PBE0, 6 runs (99 atoms): 219 to 528 s each on 16 vCPUs (AMD EPYC, Intel Xeon).", "melt and quench of the insulator on the channel with PET-MAD, 10 runs (236 atoms): 1,180 to 1,805 s each on 16 vCPUs (AMD EPYC).", "r²SCAN relaxation of the stack in our DFT code, 10 runs (236 atoms): 239 to 751 s each on 16 vCPUs (AMD EPYC, Intel Xeon)."]}